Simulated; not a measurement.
{"formula": "CuAlGeSe4", "space_group": "I-4", "property": "lattice thermal conductivity", "of": {"temperature_K": 600}, "method": {"name": "the phonons' Boltzmann equation with three-phonon, four-phonon and isotope scattering, and wave-like tunnelling between branches, on forces from r²SCAN", "program": "The DFT code, phono3py 4.13 and FourPhonon 1.3, with our own scripts for the force constants", "known_error": "In our test of r²SCAN near 300 K on 44 crystals that are bonded in three dimensions, it lay typically 13% above single crystals' measured values and 50% above polycrystals', and one in ten was off by a factor of 2."}, "notes": ["The crystal is taken as perfectly ordered, and any mixing of its elements on one kind of site, as in a solid solution, would usually lower the conductivity, and greatly if their masses differ widely.", "The conductivity is a mean over directions, for the perfect lattice as it is at 0 K, whether or not that survives to this temperature.", "The force constants were fitted to the forces in 206 randomly displaced supercells, with Born charges found by perturbation theory with r²SCAN.", "The strongest bonds set the cubic forces' share, which says little of a loosely held atom.", "The carriers' medians are weighted by the heat that each mode carries, and that of the free path needn't be the product of the other two. These medians follow whichever modes still carry the heat, so more scattering can raise them.", "Branches are counted from the lowest at each wavevector.", "The phonons' mesh has 1,694 wavevectors, and a listed mode's share of the heat is that of all its equivalent wavevectors together. The modes nearest Γ also stand for the longer waves that the mesh misses, so their shares, and those of the lowest frequencies, depend on the mesh. The four-phonon rates are sampled at random, so the lifetime and share of a mode that is scattered mostly that way can be far off.", "Tunnelling between branches is in the conductivity, and is left out of the shares of the heat and of the medians.", "Wavevectors q are in the reciprocal axes of the conventional cell.", "The remaining notes are on the crystal's structure and ground state.", "r²SCAN puts Cu's and Ag's filled d levels too high, so such a compound's gap is typically 0.6 to 1.1 eV too narrow, and can close."], "structure": {"cell": {"a": 5.526, "c": 10.735}, "sites": [["Cu", "2a", 0, 0, 0], ["Al", "2c", 0, 0.5, 0.25], ["Ge", "2b", 0, 0, 0.5], ["Se", "8g", 0.2359, 0.2582, 0.6312]], "relaxed_in": "r²SCAN", "starting_structure": "a calculated one from the Materials Project"}, "values": {"conductivity_W_per_m_K": 3.2, "conductivity_by_axis_W_per_m_K": {"a": 3.1, "b": 3.1, "c": 3.5}, "isotopically_pure_conductivity_W_per_m_K": 3.3, "conductivity_in_100_nm_grains_W_per_m_K": 2.0, "conductivity_by_axis_within_one_100_nm_grain_W_per_m_K": {"a": 2.0, "b": 2.0, "c": 2.1}, "frequency_below_which_heat_is_carried_in_100_nm_grains_cm-1": {"50%": 45, "90%": 72}, "percent_of_heat_by_the_lowest_three_branches_in_100_nm_grains": 90, "lattice_thermal_diffusivity_mm2_per_s": 1.9, "isochoric_heat_capacity_MJ_per_m3_K": 1.74, "heat_carriers": {"median_free_path_nm": 56, "median_speed_km_per_s": 2.3, "median_lifetime_ps": 22, "percent_of_heat_capacity_that_carries_half_the_heat": 0.81}, "frequency_below_which_heat_is_carried_cm-1": {"50%": 39, "90%": 61}, "percent_of_heat_by_frequency_cm-1": {"0 to 20": 15, "20 to 30": 21, "30 to 40": 18, "40 to 50": 19, "50 to 60": 16, "60 to 70": 4, "70 to 80": 1, "80 to 90": 1, "over 90": 4}, "percent_of_heat_by_branch": {"1": 39, "2": 31, "3": 24, "4": 1, "5": 1, "6": 1, "7 to 21": 4}, "modes_that_carry_the_most_heat": [{"branch": 3, "at": "q = (1/11, 0, 1/7)", "equivalent_wavevectors": 8, "frequency_cm-1": 29, "speed_km_per_s": 4.0, "lifetime_ps": 32, "percent_of_heat": 3.1}, {"branch": 3, "at": "q = (0, 0, 1/7)", "equivalent_wavevectors": 2, "frequency_cm-1": 17, "speed_km_per_s": 3.8, "lifetime_ps": 140, "percent_of_heat": 2.9}, {"branch": 1, "at": "q = (1/11, 0, 1/7)", "equivalent_wavevectors": 8, "frequency_cm-1": 14, "speed_km_per_s": 2.0, "lifetime_ps": 110, "percent_of_heat": 2.7}, {"branch": 3, "at": "q = (1/11, 0, 0)", "equivalent_wavevectors": 4, "frequency_cm-1": 20, "speed_km_per_s": 3.6, "lifetime_ps": 52, "percent_of_heat": 2.7}, {"branch": 1, "at": "q = (1/11, 0, 0)", "equivalent_wavevectors": 4, "frequency_cm-1": 15, "speed_km_per_s": 2.7, "lifetime_ps": 91, "percent_of_heat": 2.5}, {"branch": 2, "at": "q = (1/11, 0, 1/7)", "equivalent_wavevectors": 8, "frequency_cm-1": 20, "speed_km_per_s": 2.8, "lifetime_ps": 39, "percent_of_heat": 1.8}, {"branch": 3, "at": "q = (1/11, 1/11, 1/7)", "equivalent_wavevectors": 8, "frequency_cm-1": 39, "speed_km_per_s": 4.0, "lifetime_ps": 19, "percent_of_heat": 1.7}, {"branch": 1, "at": "q = (1/11, 1/11, 1/7)", "equivalent_wavevectors": 8, "frequency_cm-1": 19, "speed_km_per_s": 2.1, "lifetime_ps": 67, "percent_of_heat": 1.6}], "heat_capacity_weighted_anharmonic_linewidth_percent_of_frequency": 3.7, "that_linewidth_without_four_phonon_scattering_percent": 2.0, "cubic_forces_at_classical_thermal_displacements_percent_of_harmonic": 26, "four_phonon_percent_of_heat_carrying_phonons_scattering": 16, "tunnelling_percent_of_conductivity": 3}, "ground_state": {"method": "r²SCAN", "program": "dft", "energy_above_hull_meV_per_atom": 0, "magnetic_order": "none"}, "notes_on_the_results": {"notes": ["The conductivity would be 20% higher without four-phonon scattering, and unchanged in the relaxation-time approximation.", "Our own correction for the longest sound waves, which phono3py's mesh samples poorly, gives 10% of the conductivity.", "The grains' walls are taken to scatter every phonon. The conductivity in grains includes 0.11 W/(m K) of tunnelling, which was calculated again with the walls' scattering added to the modes' widths. The values by axis within one grain include tunnelling.", "Tunnelling isn't calculated again for the mean values without four-phonon scattering and with one isotope of each element, but is held at 0.11 W/(m K).", "By the fitted force constants, the lowest optical mode at Γ is 77 cm⁻¹, moving the atoms mostly perpendicular to c, with 61% of its kinetic energy on Se and 33% on Cu; and the lowest mode of the waves that double the cell, at q = (1/2, 0, 1/2), is 54 cm⁻¹, with 61% of its kinetic energy on Se, 22% on Cu and 12% on Ge. A mode can be low because its atoms are heavy, so these shares needn't show which atom is held most loosely.", "A separate calculation of its harmonic spectrum, by frozen waves, found no imaginary mode at its own wavevectors."]}, "run_times": {"this_property": ["Drawing of randomly displaced supercells: 1 s on 4 vCPUs (AMD EPYC).", "r²SCAN single point, 52 runs: from 10 s (28 atoms, 18 k-points) to 30 s (35 atoms, 24 k-points) on 16 vCPUs, summing to 15 min.", "r²SCAN single point, 158 runs: from 19 s (21 atoms, 12 k-points) to 48 s (35 atoms, 9 k-points) on 4 vCPUs, summing to 90 min.", "r²SCAN DFPT permittivity and Born charges with their ground state (7 atoms, 128 k-points, further k-points of its own for the field's response): 20 s on 16 vCPUs (AMD EPYC).", "phono3py and FourPhonon, phonon Boltzmann transport with three-phonon scattering and randomly sampled four-phonon processes, after a fit of force constants to given forces (7 atoms, 1,694 three-phonon q-points): 4.2 min on 16 vCPUs (Intel Xeon).", "Together these used 11 vCPU-hours."]}}